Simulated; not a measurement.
{"formula": "SrNb4O6", "space_group": "P4/mmm", "property": "Bader charges", "method": {"name": "r²SCAN, with Bader's analysis of the density", "program": "our DFT code", "known_error": "In our tests on over 100 crystals, our DFT code's and VASP's mean charges of an element differed by 0.01 e in the median, and by about 0.3 e at most, in perchlorates, where our DFT code's match a calculation with all the electrons."}, "notes": ["Sites are numbered by element in the order of the structure's list, and are given only where an element's atoms differ by 0.05 e or more.", "A Bader charge is not an oxidation state: in a salt it's usually smaller, and in an alloy it also counts how the atoms share the space.", "Our own script averages the atoms' charges, and gives any maximum of the density on a bond between two like atoms of a non-metal or metalloid to those atoms.", "Electrons between the atoms, as in an electride, count as an atom's unless the density has a maximum there."], "caution": "The crystal's structure or ground state is in some doubt; see the notes after the results.", "values": {"mean_charges_e": {"Sr": 1.66, "Nb": 1.58, "O": -1.33}, "charges_of_unlike_sites_e": {"Nb1": 2.64, "Nb2": 1.4, "Nb3": 1.77, "Nb4": 1.27, "O1": -1.32, "O2": -1.37, "O3": -1.32, "O4": -1.32, "O5": -1.33}, "mean_basin_volumes_Å3": {"Sr": 17.0, "Nb": 12.4, "O": 12.4}}, "structure": {"cell": {"a": 4.173, "c": 16.227}, "sites": [["Sr", "2g", 0, 0, 0.1247], ["Nb", "1c", 0.5, 0.5, 0], ["Nb", "1d", 0.5, 0.5, 0.5], ["Nb", "2h", 0.5, 0.5, 0.2486], ["Nb", "4i", 0, 0.5, 0.3685], ["O", "2e", 0, 0.5, 0.5], ["O", "2f", 0, 0.5, 0], ["O", "2g", 0, 0, 0.3738], ["O", "2h", 0.5, 0.5, 0.1191], ["O", "4i", 0, 0.5, 0.2379]], "relaxed_in": "r²SCAN", "starting_structure": "a calculated one from the Materials Project"}, "ground_state": {"method": "r²SCAN", "program": "our DFT code", "energy_above_hull_meV_per_atom": 12, "magnetic_order": "none"}, "notes_on_the_results": {"notes": ["The remaining notes are on the crystal's structure and ground state.", "Another structure of this formula, in space group P4/mmm too but with its atoms arranged differently, lies 7 meV per atom below the crystal."]}, "run_times": {"this_property": ["Our DFT code, r²SCAN single point with Bader charges (22 atoms, 288 k-points): 25 s on 16 vCPUs (Intel Xeon)."]}}